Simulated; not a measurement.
{"material": "amorphous SiO₂/largely crystalline HfO₂ with an oxide layer of 75% Ga and 25% Sc", "family": "dipole layers between amorphous silica and largely crystalline hafnia", "design": {"dopant": "Sc", "codopant": "Ga", "share": 75}, "added_cations_1e14_per_cm2": {"Ga": 5.44, "Sc": 1.81}, "method": "Learned potentials made this structure. NEP89 quenched the two films, and PET-MAD relaxed them, and then, with every mass set to 25 u, melted the middle of the stack at 5000 K, held it at 3200 K for 4.5 ps, cooled it to 1400 K in 9 ps and then to 100 K, and relaxed it. r²SCAN at 500 eV (PAW, Γ point, dipole correction) then relaxed it for up to 12 steps, towards 0.12 eV/Å. Atoms tagged 0 stayed where the potentials put them, and those tagged 2 moved as one body. The undoped stacks' and crystalline oxides' values were calculated beforehand in the DFT code, with the same PAW files. A threshold shift is the vacuum step of a blank, which is the same stack with a layer of HfO₂, less this stack's.", "check_against_measurements": "This method missed its check: for six elements, differences between mean shifts were 0.32 V off, where 0.25 was allowed and predicting no change gives 0.44. That supports a large change's direction, and not its size. The other quantities are unchecked. No measured shift was compared for Ga. Measured with Sc alone, in other stacks: −0.05 V for a whole film of its oxide, with fixed charge taken out (Adachi et al., ECS Transactions 11(4), 157, 2007).", "limits": "There is no silicon channel, gate metal or fixed charge, and the layer was put at the interface by hand. The potentials have no explicit long-range electrostatics. PET-MAD's energies favour large dipoles more than r²SCAN's do, so it probably exaggerates differences between layers. The slab's free faces can set its gap. The melt's height is fixed by an assumed volume for each oxide, which the added thickness mostly repeats.", "note": "This is one small glass. Its step scatters from glass to glass by 0.6 to 1.2 V, depending on the layer, so only the mean of many is a prediction. A state's shares are as the DFT code divides it among the atoms, and another division would give other shares.", "zero_of_the_shifts": "The blank only adds HfO₂ to HfO₂, which should shift nothing, yet its vacuum step lies 0.26 ± 0.05 V from that of the stack with no layer, for an unknown cause. So the zero of these shifts is unsure by about that much, and those from the blank were mostly more negative than the measured ones.", "threshold_shift_of_all_cells_V": {"mean": 0.043, "standard_error": 0.068, "cells": 127, "mean_from_the_stack_with_no_layer": 0.308}, "r2SCAN": {"vacuum_step_hafnia_less_silica_eV": -0.706, "slab_gap_eV": 3.888, "highest_filled_state_shares": {"Si": 0.0, "O": 0.95, "Hf": 0.02, "Sc": 0.0, "Ga": 0.03}, "lowest_empty_state_shares": {"Si": 0.03, "O": 0.46, "Hf": 0.11, "Sc": 0.23, "Ga": 0.18}, "threshold_shift_V": -1.073, "largest_force_left_eV_per_angstrom": 0.026, "dopants": {"Ga": {"effective_coordination_number": 4.06, "oxygen_bond_angstrom": 1.867, "share_of_its_oxygens_on_Si": 0.24, "share_of_its_oxygens_on_Hf": 0.67}, "Sc": {"effective_coordination_number": 4.41, "oxygen_bond_angstrom": 2.066, "share_of_its_oxygens_on_Si": 0.55, "share_of_its_oxygens_on_Hf": 0.36}}, "Si_O_Si_bridges": 44, "oxygens_on_one_Si": 8, "O_O_bonds": 0}, "structure_from_the_learned_potentials": {"cell_angstrom": [10.5, 10.5, 29.0], "elements": "Si O O Si O O O O O O O O O O Si O O O O Si O Si O Si O O O Si O O Si O Si Si O O O O O Si O O Si Si Si Si Si O O O O O O Si Si O O O Si Si Si Si O O O O O O Si Si O O O O O Hf O O Hf Hf O O O Hf Hf O Hf O Hf O O Hf O O O O O O O O O O Hf Hf O Hf O Hf Hf Hf O O Hf O O O O O O O O Hf O O O O O O Hf O O Hf O Hf Hf O Hf O Hf Hf Hf O O O Sc O Ga O O Ga Sc O O O O O Ga O O O Ga Ga O Ga", "tags": "01100000110010110111111101010010011001101110101111100110110000110000011012222112121222122211122222122121112111112111221112112121122211112221212211111111111111111111", "positions_angstrom": [[5.218, 5.362, 8.22], [1.623, 6.201, 11.842], [8.268, 3.722, 9.671], [4.324, 3.213, 6.331], [1.137, 1.319, 6.146], [6.629, 0.207, 6.349], [0.399, 10.289, 8.301], [4.559, 6.758, 7.661], [2.618, 4.41, 10.154], [4.173, 1.77, 14.646], [2.836, 3.386, 5.689], [2.194, 7.564, 6.877], [0.736, 7.997, 10.143], [7.838, 1.337, 8.466], [2.198, 2.919, 9.609], [7.95, 6.586, 9.589], [4.456, 1.588, 6.46], [9.352, 9.645, 10.143], [6.448, 6.711, 11.724], [5.23, 9.407, 14.733], [5.451, 5.285, 9.828], [4.752, 9.468, 9.498], [4.694, 10.369, 10.82], [4.747, 1.518, 10.625], [0.028, 6.51, 5.728], [4.181, 9.658, 15.964], [10.154, 7.907, 7.882], [0.265, 6.768, 11.13], [5.563, 3.87, 5.455], [4.366, 4.037, 7.753], [1.343, 2.458, 12.464], [4.326, 9.26, 6.508], [7.028, 4.199, 6.156], [8.917, 5.222, 9.298], [9.651, 7.215, 12.186], [3.38, 8.829, 8.873], [7.637, 2.713, 6.365], [5.838, 8.257, 9.529], [4.585, 1.93, 12.179], [1.472, 2.885, 6.425], [4.155, 5.438, 12.087], [7.43, 8.862, 11.395], [6.988, 7.592, 10.453], [0.607, 7.782, 6.558], [2.656, 4.994, 11.674], [0.201, 0.11, 6.679], [8.519, 10.14, 11.458], [6.503, 4.193, 12.259], [0.035, 2.73, 13.297], [8.833, 9.971, 13.039], [5.651, 7.837, 14.545], [1.792, 2.91, 8.017], [9.182, 0.542, 6.368], [5.655, 5.285, 11.468], [7.642, 2.187, 9.84], [9.522, 5.233, 7.778], [6.039, 2.299, 10.066], [3.474, 1.941, 9.735], [10.381, 8.952, 9.114], [7.81, 1.194, 6.865], [5.103, 0.162, 6.901], [3.623, 8.076, 7.447], [10.187, 5.494, 10.262], [8.142, 1.191, 11.058], [5.194, 0.178, 8.509], [0.514, 9.245, 5.844], [6.644, 5.122, 7.452], [0.252, 3.848, 5.952], [9.777, 5.136, 6.191], [3.824, 0.986, 13.268], [1.157, 2.441, 10.812], [8.309, 4.967, 5.469], [0.147, 10.438, 19.687], [5.401, 8.508, 21.721], [5.402, 5.789, 21.536], [1.904, 7.043, 23.118], [1.904, 5.79, 21.536], [7.032, 1.854, 19.538], [7.13, 3.422, 18.224], [5.399, 1.788, 23.109], [7.32, 9.783, 19.867], [3.649, 0.495, 23.474], [3.57, 9.876, 19.855], [7.15, 9.626, 22.006], [0.152, 4.381, 22.024], [1.898, 3.263, 21.727], [7.169, 8.553, 18.175], [7.148, 2.935, 23.544], [8.898, 1.788, 23.112], [8.901, 3.266, 21.731], [3.115, 3.036, 16.394], [1.978, 0.794, 19.417], [9.061, 2.402, 18.264], [7.15, 8.19, 23.54], [1.894, 0.54, 21.523], [8.905, 5.794, 21.542], [8.898, 0.541, 21.523], [1.903, 8.51, 21.72], [8.343, 10.122, 17.467], [0.149, 2.935, 23.545], [5.399, 0.537, 21.522], [1.507, 2.536, 18.593], [3.651, 4.378, 22.016], [3.722, 8.833, 17.985], [10.451, 4.597, 19.655], [5.359, 6.005, 19.41], [3.653, 8.192, 23.539], [1.904, 6.352, 19.458], [3.476, 3.461, 18.333], [9.176, 6.17, 16.031], [7.073, 7.129, 19.62], [3.603, 4.773, 19.935], [5.402, 7.042, 23.119], [5.185, 1.949, 17.64], [3.795, 7.3, 19.504], [3.709, 1.99, 19.744], [7.148, 0.493, 23.479], [3.654, 5.746, 23.491], [0.457, 6.584, 15.524], [8.726, 8.185, 15.15], [2.015, 5.059, 17.895], [3.652, 9.626, 22.002], [7.157, 4.562, 19.881], [2.771, 0.213, 17.636], [7.152, 5.747, 23.496], [5.534, 9.772, 18.121], [8.902, 8.513, 21.728], [0.133, 7.167, 19.665], [8.799, 0.635, 19.225], [5.402, 3.262, 21.725], [0.159, 5.747, 23.499], [1.898, 1.788, 23.111], [8.396, 4.933, 17.654], [5.342, 0.782, 19.421], [8.559, 10.179, 15.25], [5.323, 4.522, 18.018], [0.153, 9.628, 22.004], [0.146, 0.493, 23.48], [8.904, 7.045, 23.125], [8.958, 6.089, 19.392], [7.151, 4.38, 22.021], [6.578, 10.269, 14.983], [3.649, 2.936, 23.54], [0.156, 8.191, 23.538], [3.738, 3.91, 14.768], [3.384, 5.864, 15.432], [9.769, 2.724, 15.005], [2.384, 3.784, 12.795], [8.757, 7.355, 17.675], [1.924, 6.263, 16.435], [8.138, 7.648, 13.305], [4.385, 9.981, 13.437], [10.377, 4.031, 16.222], [9.933, 0.988, 15.508], [8.094, 5.83, 14.339], [2.139, 7.657, 17.644], [5.146, 6.454, 15.675], [5.46, 7.254, 17.387], [5.584, 4.748, 15.007], [7.939, 2.958, 14.914], [3.927, 1.143, 16.416], [0.052, 3.553, 18.029], [2.229, 1.148, 12.926], [7.116, 4.261, 14.014]]}, "structure_after_r2SCAN": {"cell_angstrom": [10.5, 10.5, 29.0], "elements": "Si O O Si O O O O O O O O O O Si O O O O Si O Si O Si O O O Si O O Si O Si Si O O O O O Si O O Si Si Si Si Si O O O O O O Si Si O O O Si Si Si Si O O O O O O Si Si O O O O O Hf O O Hf Hf O O O Hf Hf O Hf O Hf O O Hf O O O O O O O O O O Hf Hf O Hf O Hf Hf Hf O O Hf O O O O O O O O Hf O O O O O O Hf O O Hf O Hf Hf O Hf O Hf Hf Hf O O O Sc O Ga O O Ga Sc O O O O O Ga O O O Ga Ga O Ga", "tags": "01100000110010110111111101010010011001101110101111100110110000110000011012222112121222122211122222122121112111112111221112112121122211112221212211111111111111111111", "positions_angstrom": [[5.218, 5.362, 8.22], [1.592, 6.266, 11.816], [8.254, 3.76, 9.642], [4.324, 3.213, 6.331], [1.137, 1.319, 6.146], [6.629, 0.207, 6.349], [0.399, 10.289, 8.301], [4.559, 6.758, 7.661], [2.61, 4.456, 10.1], [4.117, 1.924, 14.464], [2.836, 3.386, 5.689], [2.194, 7.564, 6.877], [0.736, 8.039, 10.151], [7.838, 1.337, 8.466], [2.19, 2.953, 9.581], [7.935, 6.609, 9.549], [4.456, 1.588, 6.46], [9.294, 9.652, 10.072], [6.398, 6.764, 11.666], [5.128, 9.536, 14.526], [5.424, 5.304, 9.812], [4.744, 9.479, 9.494], [4.706, 10.416, 10.786], [4.726, 1.556, 10.523], [0.028, 6.51, 5.728], [4.045, 9.774, 15.723], [10.154, 7.907, 7.882], [0.218, 6.818, 11.129], [5.563, 3.87, 5.455], [4.366, 4.037, 7.753], [1.234, 2.544, 12.375], [4.326, 9.26, 6.508], [7.028, 4.199, 6.156], [8.91, 5.25, 9.289], [9.564, 7.29, 12.113], [3.38, 8.829, 8.873], [7.637, 2.713, 6.365], [5.826, 8.27, 9.47], [4.482, 2.051, 12.036], [1.472, 2.885, 6.425], [4.113, 5.476, 12.06], [7.374, 8.92, 11.32], [6.972, 7.62, 10.396], [0.607, 7.782, 6.558], [2.611, 5.058, 11.608], [0.201, 0.11, 6.679], [8.474, 10.194, 11.37], [6.471, 4.226, 12.178], [-0.096, 2.858, 13.147], [8.797, 10.062, 12.935], [5.568, 7.971, 14.31], [1.792, 2.91, 8.017], [9.182, 0.542, 6.368], [5.615, 5.332, 11.436], [7.617, 2.238, 9.797], [9.522, 5.233, 7.778], [6.012, 2.355, 9.975], [3.44, 1.942, 9.644], [10.381, 8.952, 9.114], [7.81, 1.194, 6.865], [5.103, 0.162, 6.901], [3.623, 8.076, 7.447], [10.17, 5.535, 10.254], [8.108, 1.248, 11.009], [5.194, 0.178, 8.509], [0.514, 9.245, 5.844], [6.644, 5.122, 7.452], [0.252, 3.848, 5.952], [9.777, 5.136, 6.191], [3.722, 1.111, 13.123], [1.099, 2.503, 10.727], [8.309, 4.967, 5.469], [-0.061, 10.676, 19.413], [5.185, 8.78, 21.419], [5.186, 6.061, 21.234], [1.688, 7.316, 22.816], [1.687, 6.062, 21.234], [6.83, 2.107, 19.25], [6.939, 3.655, 17.941], [5.183, 2.06, 22.808], [7.11, 10.046, 19.58], [3.433, 0.767, 23.172], [3.351, 10.121, 19.552], [6.934, 9.898, 21.705], [-0.065, 4.653, 21.722], [1.682, 3.535, 21.426], [6.977, 8.781, 17.912], [6.932, 3.207, 23.242], [8.682, 2.06, 22.81], [8.685, 3.538, 21.429], [2.918, 3.227, 16.117], [1.768, 1.02, 19.114], [8.879, 2.643, 18.008], [6.934, 8.462, 23.238], [1.678, 0.812, 21.221], [8.689, 6.066, 21.24], [8.682, 0.813, 21.221], [1.687, 8.782, 21.418], [8.169, 10.345, 17.219], [-0.068, 3.207, 23.244], [5.183, 0.809, 21.22], [1.302, 2.768, 18.318], [3.435, 4.65, 21.715], [3.529, 9.049, 17.7], [10.272, 4.854, 19.39], [5.166, 6.243, 19.117], [3.436, 8.464, 23.237], [1.713, 6.588, 19.156], [3.27, 3.694, 18.053], [9.066, 6.372, 15.83], [6.87, 7.386, 19.366], [3.394, 5.024, 19.632], [5.186, 7.314, 22.817], [5.003, 2.168, 17.362], [3.606, 7.542, 19.217], [3.499, 2.22, 19.444], [6.932, 0.766, 23.177], [3.438, 6.019, 23.189], [0.32, 6.792, 15.223], [8.579, 8.352, 15.0], [1.824, 5.28, 17.593], [3.436, 9.898, 21.701], [6.94, 4.816, 19.586], [2.559, 0.424, 17.322], [6.936, 6.019, 23.195], [5.339, 9.99, 17.859], [8.686, 8.785, 21.427], [-0.049, 7.412, 19.367], [8.598, 0.886, 18.96], [5.185, 3.534, 21.423], [-0.057, 6.02, 23.198], [1.682, 2.06, 22.809], [8.231, 5.16, 17.407], [5.148, 1.018, 19.131], [8.469, 10.357, 15.085], [5.122, 4.75, 17.724], [-0.063, 9.9, 21.703], [-0.07, 0.765, 23.178], [8.688, 7.317, 22.823], [8.76, 6.349, 19.128], [6.934, 4.652, 21.72], [6.478, 10.392, 14.764], [3.433, 3.208, 23.238], [-0.06, 8.463, 23.236], [3.649, 4.078, 14.541], [3.276, 6.034, 15.164], [9.667, 2.866, 14.868], [2.293, 3.852, 12.706], [8.582, 7.592, 17.445], [1.793, 6.47, 16.119], [8.001, 7.777, 13.196], [4.271, 10.106, 13.248], [10.205, 4.265, 15.986], [9.884, 1.132, 15.344], [7.965, 5.958, 14.189], [1.965, 7.868, 17.326], [5.035, 6.607, 15.453], [5.307, 7.458, 17.132], [5.494, 4.887, 14.848], [7.82, 3.032, 14.838], [3.75, 1.335, 16.183], [-0.14, 3.802, 17.792], [2.117, 1.242, 12.837], [7.04, 4.354, 13.935]]}, "run_times": ["melt and quench of 2 cells with the learned potential PET-MAD, 64 runs (164 atoms): 2,055 to 5,384 s each on 4 vCPUs (AMD EPYC, Intel Xeon).", "r²SCAN relaxation, 128 runs (164 atoms): 103 to 858 s each on 16 vCPUs (AMD EPYC, Intel Xeon).", "HSE06 single point, 4 runs (164 atoms): 388 to 704 s each on 16 vCPUs (AMD EPYC, Intel Xeon)."]}